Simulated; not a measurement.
{"formula": "Ca2RhP", "space_group": "R3m", "property": "band gap", "method": {"name": "HSE06, without phonons or spin–orbit coupling", "program": "dft", "known_error": "In our tests HSE06 closed several narrow gaps, of up to 0.3 eV, and an optical one of 0.75 eV. A zero can also be false where the real crystal has a lower symmetry."}, "values": {"band_gap_eV": 0.0}, "structure": {"cell": {"a": 4.04, "c": 22.434}, "sites": [["Ca", "3a", 0, 0, 0], ["Ca", "3a", 0, 0, 0.1688], ["Rh", "3a", 0, 0, 0.4173], ["P", "3a", 0, 0, 0.7515]], "relaxed_in": "r²SCAN+rVV10", "starting_structure": "a calculated one from the Alexandria database"}, "ground_state": {"method": "r²SCAN+rVV10", "program": "dft", "energy_above_hull_meV_per_atom": 124, "band_gap_eV": 0.0, "magnetic_order": "none"}, "run_times": {"this_property": ["HSE06 single point with band energies (4 atoms, 196 k-points, bands at 5 k-points): 27 s on 16 vCPUs (Intel Xeon)."]}}